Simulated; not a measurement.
{"fragment": "CH2NC(CH3)NCH", "formula": "C4H6N2", "face": "RuAl(110)", "about": "Part of a network of reactions for the thermal atomic layer deposition of RuAl on itself. The slab was cut from the crystal at rev-vdW-DF2's lattice (a = 2.993 Å), and is 6.3 Å thick, with its lowest 50% of atoms held and Al and Ru outermost. In rev-vdW-DF2 its surface energy is 42% above that of the lowest face that was tried, (100), at chemical potentials midway between those of the film's equilibria with its two neighbouring solids. In rev-vdW-DF2's tests of this slab with Cl, CO and an adatom, a finer k-mesh than the energies' moved an energy of adsorption by up to 0.007 eV (0.4%), a wider cell (where the site was the same) by 0.01 eV (0.6%), and more held layers by 0.05 eV (2.7%), where the percentages are of those energies' mean size. The clean slab has no moment in rev-vdW-DF2, but r²SCAN+rVV10 has a magnetic state that is 1 meV an atom lower, which isn't used.", "method": "Plane-wave PAW DFT. rev-vdW-DF2 made the structures and vibrations, from starts that learned potentials proposed, and r²SCAN+rVV10, optB88-vdW and RPBE are single points on those structures. optB88-vdW is close kin to rev-vdW-DF2, so their agreement shows little, and RPBE has no dispersion, so it binds large fragments too weakly. A star marks what is adsorbed. Each fragment is alone in its cell on a clean face, where a film that grows is crowded and rough. Energies are electronic, with no zero-point energy unless they say so. The slab is Al32Ru32, with its lowest 32 atoms held, in a cell of 1.01 nm² by 25 Å, with a dipole correction. Its k-mesh is 2×2 shifted for structures and 3×3 for energies, which are extrapolated from a Gaussian smearing of 0.2 eV. Each energy had a search for lower electronic states. rev-vdW-DF2's also tested for a magnet, and the other methods have spin only where it found one. Free molecules and solids were relaxed in rev-vdW-DF2 too, in cells and meshes of their own, and each method has one cutoff for them and the slab. Atoms count as bonded within 1.22 times the sum of their covalent radii plus 0.1 Å, and hollows of different stacking aren't told apart. Wavenumbers are with the slab held still, so by the reduced mass the stretch of a bond to one of its atoms is too low, by up to about half where that atom is much the lighter.", "search": "The learned potential PET-MAD relaxed 112 starts, which were made by docking it at random sites. It then tried 96 changes to the lowest. Another learned potential relaxed 144 more starts. DFT relaxed 5 of the proposed structures.", "known_errors": ["Against 9 binding energies of H, O and small molecules on Ru, Rh and Ir, derived from measurements, the mean absolute error was 0.33 eV (29% of the mean size) in rev-vdW-DF2, 0.49 (43%) in r²SCAN+rVV10, 0.33 (29%) in optB88-vdW and 0.29 (25%) in RPBE. In rev-vdW-DF2, all of them were too strong. RPBE's error is mostly that of NH₃ and two alkanes, which it binds too weakly or not at all. In rev-vdW-DF2, 7 differences between them of over 0.2 eV (0.61 on average) were 25% off, and 100% had the right sign. So rev-vdW-DF2 missed our pass mark (0.2 eV and 25%, with differences under 50% off and 85% right in sign). Trends between faces are barely tested. No measured case had a halogen, a precursor or a large ligand, or was on Mo or a compound.", "A random 75 early fragments were searched again, about three times as hard and from another seed. In rev-vdW-DF2 that found a state over 0.1 eV lower (3% of a mean formation energy) in 6 of them, by at most 0.8 eV. The larger ones among them had had about 50 to 65 starts on PET-MAD, where later ones have 112."], "first_starts_that_became_something_else_on_PET-MAD": {"CH2NC(CH3)NC* + H*": 7, "cyclo[C(CH3)NCH2CHN]*": 2, "CH3CNCHNCH2*": 1}, "formation_energy_eV": {"reaction": "4 CH4(g) + 2 NH3(g) → CH2NC(CH3)NCH* + 8 H2(g)", "rev-vdW-DF2": 3.73, "r²SCAN+rVV10": 4.22, "optB88-vdW": 3.75, "RPBE": 6.02, "range": "2.29 eV, 52% of their mean size (0.49 eV without RPBE)", "signs": "agree"}, "in_rev-vdW-DF2": {"bonded": "C to 2 Ru; N to 1 Al and 1 Ru (×2); C to 1 Ru", "bonds_to_the_slab_Å": {"C1–Ru(s)": [2.06, 2.1], "N3–Al(s)": [1.91], "N3–Ru(s)": [2.21], "N9–Ru(s)": [2.12], "N9–Al(s)": [2.32], "C10–Ru(s)": [2.19]}, "own_bonds_Å": {"C1–N3": 1.41, "N3–C4": 1.38, "C4–C5": 1.5, "C4–N9": 1.34, "N9–C10": 1.46}, "bader_charge_e": -1.33, "bader_charges_e": {"C1": 0.02, "N3": -1.36, "C4": 0.86, "C5": 0.03, "N9": -1.21, "C10": 0.13}, "work_function_eV": {"clean": 4.91, "with_it": 4.06}, "d_band_centre_of_the_bonded_atoms_when_clean_eV": -0.83, "largest_move_of_a_slab_atom_Å": 0.21, "wavenumbers_cm-1": "88 115 145 201 240 281 300 351 382 443 489 514 557 589 652 699 805 917 983 992 1049 1126 1146 1168 1275 1349 1386 1406 1419 1434 2937 2941 2956 2996 3001 3042", "poses_and_their_eV_above_it_on_the_structures_mesh": [["C to 2 Ru; N to 1 Al and 1 Ru (×2); C to 1 Ru", 0.0], ["C to 2 Ru (×2); N to 1 Al and 1 Ru (×2); H to 1 Ru", 0.06], ["C to 2 Ru; N to 1 Al and 1 Ru; N to 1 Ru; C to 1 Ru", 0.07]], "structure_Å": "C1 0.00 0.00 1.55; H2 0.44 -0.37 2.48; N3 -1.40 0.17 1.49; C4 -2.44 -0.41 2.20; C5 -2.23 -1.26 3.41; H6 -2.52 -2.31 3.21; H7 -2.84 -0.89 4.25; H8 -1.17 -1.26 3.70; N9 -3.66 -0.11 1.71; C10 -4.86 -0.85 2.05; H11 -4.67 -1.76 2.63; H12 -5.58 -0.21 2.57; Ru(s) -0.64 -1.35 0.07; Ru(s) 1.05 1.05 0.11; Al(s) -1.67 1.25 -0.06; Al(s) -3.27 -1.46 -0.14; Ru(s) -4.20 1.06 0.02; Ru(s) -5.83 -1.39 0.16"}, "doubts": ["Some of these results are doubtful; see the notes after them."], "notes_on_the_results": {"doubts": ["In DFT 1 of its 5 starts didn't stay whole, and the lowest of those became CH2NC(CH3)NC* + H*, so this minimum may be a high and short-lived one, whose energy is no guide to how strongly the face binds it."]}, "run_times": ["a search for a fragment's poses with the learned potential PET-MAD (76 atoms): 670 s on 16 vCPUs (Intel Xeon).", "relaxations with a learned potential, and not DFT (76 atoms): 25 s on one shared H100.", "rev-vdW-DF2 relaxation of a slab, 6 runs (64 to 76 atoms): 22 to 344 s each on 16 vCPUs (AMD EPYC, Intel Xeon).", "rev-vdW-DF2 single point on a slab, with a search for lower electronic states, 4 runs (64 to 76 atoms): 15 to 615 s each on 16 vCPUs (AMD EPYC, Intel Xeon).", "r²SCAN+rVV10 single point on a slab, with a search for lower electronic states, 2 runs (64 to 76 atoms): 153 to 202 s each on 16 vCPUs (Intel Xeon).", "optB88-vdW single point on a slab, with a search for lower electronic states, 2 runs (64 to 76 atoms): 29 to 56 s each on 16 vCPUs (AMD EPYC, Intel Xeon).", "RPBE single point on a slab, with a search for lower electronic states, 2 runs (64 to 76 atoms): 24 s each on 16 vCPUs (AMD EPYC).", "rev-vdW-DF2 force constants of an adsorbate by finite differences in the DFT code, 2 runs (76 atoms): 381 to 772 s each on 16 vCPUs (AMD EPYC, Intel Xeon)."]}